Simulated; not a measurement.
{"formula": "Ca2As3", "space_group": "P2/c", "property": "Bader charges", "method": {"name": "r²SCAN, with Bader's analysis of the density", "program": "our DFT code", "known_error": "In our tests on over 100 crystals, our DFT code's and VASP's mean charges of an element differed by 0.01 e in the median, and by about 0.3 e at most, in perchlorates, where our DFT code's match a calculation with all the electrons."}, "notes": ["Sites are numbered by element in the order of the structure's list, and are given only where an element's atoms differ by 0.05 e or more.", "A Bader charge is not an oxidation state: in a salt it's usually smaller, and in an alloy it also counts how the atoms share the space.", "Our own script averages the atoms' charges, and gives any maximum of the density on a bond between two like atoms of a non-metal or metalloid to those atoms."], "caution": "The crystal's structure or ground state is in some doubt; see the notes after the results.", "structure": {"cell": {"a": 11.997, "b": 5.825, "c": 18.099, "beta": 130.49}, "sites": [["Ca", "2e", 0, 0.0362, 0.25], ["Ca", "2f", 0.5, 0.0951, 0.25], ["Ca", "4g", 0.1349, 0.2615, 0.5105], ["Ca", "4g", 0.2393, 0.4536, 0.2488], ["Ca", "4g", 0.3748, 0.2448, 0.0005], ["As", "4g", 0.0755, 0.4566, 0.8412], ["As", "4g", 0.1614, 0.0484, 0.6738], ["As", "4g", 0.188, 0.2226, 0.0796], ["As", "4g", 0.2834, 0.27, 0.4213], ["As", "4g", 0.3961, 0.0991, 0.8447], ["As", "4g", 0.4543, 0.3951, 0.6661]], "relaxed_in": "r²SCAN", "starting_structure": "a calculated one from the Materials Project"}, "values": {"mean_charges_e": {"Ca": 1.43, "As": -0.95}, "charges_of_unlike_sites_e": {"Ca1": 1.43, "Ca2": 1.4, "Ca3": 1.43, "Ca4": 1.41, "Ca5": 1.45, "As1": -0.84, "As2": -0.77, "As3": -1.27, "As4": -1.24, "As5": -0.83, "As6": -0.77}, "mean_basin_volumes_Å3": {"Ca": 14.3, "As": 30.5}}, "ground_state": {"method": "r²SCAN", "program": "our DFT code", "energy_above_hull_meV_per_atom": 7, "magnetic_order": "none"}, "notes_on_the_results": {"notes": ["The remaining notes are on the crystal's structure and ground state.", "In r²SCAN, a gap as narrow as this crystal's is often half the real one, or less."]}, "run_times": {"this_property": ["Our DFT code, r²SCAN single point with Bader charges (40 atoms, 40 k-points): 50 s on 16 vCPUs (AMD EPYC)."]}}